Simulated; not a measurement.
{"formula": "Mg6Cu6Zn", "space_group": "P6/mmm", "property": "plasma frequency and Fermi velocity", "method": {"name": "r²SCAN", "program": "The DFT code and BoltzTraP2 26.3.1", "known_error": "In our tests on 28 metals, its plasma frequencies missed the measured ones by 13% in the median and were mostly too high, most of all in the magnets Fe and FeSn, at 1.7 and 2.6 times the measured."}, "notes": ["BoltzTraP2 interpolated the bands from 1397 irreducible k-points. The sums over the Fermi surface are at 300 K, without spin–orbit coupling. The plasma frequency is Drude's, unscreened. All electrons are taken to have one mean free path λ, which isn't calculated. Correlations that make electrons heavier are left out."], "structure": {"cell": {"a": 5.116, "c": 9.019}, "sites": [["Mg", "2c", "1/3", "2/3", 0], ["Mg", "2d", "1/3", "2/3", 0.5], ["Mg", "2e", 0, 0, 0.3258], ["Cu", "6i", 0.5, 0, 0.2457], ["Zn", "1a", 0, 0, 0]], "relaxed_in": "r²SCAN", "starting_structure": "a calculated one from the Alexandria database"}, "values": {"plasma_frequency_eV": 6.38, "rms_fermi_velocity_1e5_m_per_s": 8.97, "resistivity_times_mean_free_path_1e-16_ohm_m2": 11.3, "lowest_plasma_frequency_eV": 6.14, "highest_plasma_frequency_eV": 6.84, "resistivity_times_mean_free_path_along_best_axis_1e-16_ohm_m2": 10.6, "resistivity_times_mean_free_path_along_worst_axis_1e-16_ohm_m2": 11.7}, "ground_state": {"method": "r²SCAN", "program": "dft", "energy_above_hull_meV_per_atom": 99, "magnetic_order": "none"}, "notes_on_the_results": {"notes": ["The plasma frequency is 6.14 eV in the ab plane and 6.84 along c, with a root mean square of 6.38. On their own k-mesh, these sums have 0.30 states per eV and atom at the Fermi level.", "The resistivity times λ is 11.7 × 10⁻¹⁶ Ω m² in the ab plane and 10.6 along c, with a harmonic mean of 11.3."]}, "run_times": {"this_property": ["r²SCAN single point with band energies (13 atoms, 320 k-points, bands at 36 k-points): 26 s on 4 vCPUs (Intel Xeon).", "r²SCAN single point with band energies, 9 runs (13 atoms, 320 k-points): from 12 s (bands at 105 k-points) to 52 s (bands at 699 k-points) on 16 vCPUs (Intel Xeon), summing to 4.6 min.", "BoltzTraP2, band interpolation and Boltzmann transport, 5 runs (13 atoms, 5 bands): from 12 s (105 irreducible k-points) to 34 s (1,397 irreducible k-points) on 4 vCPUs (AMD EPYC), summing to 88 s.", "Together these used 81 vCPU-minutes."]}}